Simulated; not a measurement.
{"formula": "HfVF6", "space_group": "Fm-3m", "property": "phonon spectrum", "method": {"name": "harmonic phonons by finite displacements in r²SCAN+U", "program": "Our DFT code for the forces and phonopy 4.13 for the interpolation, with our own scripts for the force constants and sums", "known_error": "In our tests of r²SCAN, 11 of 136 crystals with a measured structure had an imaginary mode, and in 7 crystals whose lowest mode was at 20i to 73i cm⁻¹, VASP's lay within 9 cm⁻¹ of it."}, "notes": ["Its magnetic state has less symmetry than its space group, as has any distortion that comes with it, which can split modes, and where it makes two kinds of one named point, the softer is listed.", "The LO–TO splitting is from Born charges and ε∞ found by perturbation theory in our DFT code with PBEsol+U, on the crystal as relaxed in PBEsol+U, with a U of 2.4 eV on V, so the longitudinal modes and the highest frequency are less sure than the rest.", "The zone's boundary is listed only where a wave doubles the cell.", "A negative frequency is an imaginary one.", "The values leave out spin–orbit coupling.", "The remaining notes are on the crystal's structure and ground state.", "In our tests on five chlorides and bromides, the gap in r²SCAN with a U was up to 1.5 eV too narrow. We have tested no fluoride, whose gap may be several eV too narrow.", "r²SCAN+U can choose the wrong magnetic order, or give one to a crystal that really has none."], "caution": "Some of these results are doubtful; see the notes after them.", "values": {"has_imaginary_modes": null, "highest_frequency_cm-1": 661, "optical_frequencies_at_gamma_cm-1": [-15, -14, -14, 153, 153, 153, 199, 199, 199, 238, 239, 239, 292, 292, 292, 515, 515, 515, 546, 546, 659], "frequencies_at_zone_boundary_cm-1": {"X": [-13, 53, 53, 86, 121, 121, 153, 153, 158, 175, 191, 191, 198, 198, 242, 307, 307, 334, 515, 515, 516, 547, 614, 650], "L": [94, 94, 102, 102, 105, 110, 122, 149, 149, 197, 197, 210, 222, 223, 235, 275, 275, 301, 514, 514, 550, 550, 626, 661]}, "dispersion_cm-1": {"(ζ, 0, 0)": {"ζ = 0": [-15, -14, -14, 0, 0, 0, 153, 153, 153, 199, 199, 226, 238, 239, 239, 292, 292, 295, 515, 515, 546, 546, 628, 659], "ζ = 1/4*": [-14, 24, 25, 42, 42, 66, 151, 152, 154, 198, 198, 224, 234, 234, 239, 287, 295, 295, 516, 516, 543, 547, 629, 659], "ζ = 1/2*": [-14, 42, 42, 84, 85, 111, 147, 147, 155, 194, 194, 201, 223, 223, 240, 291, 302, 302, 517, 517, 533, 548, 626, 657], "ζ = 3/4*": [-13, 50, 50, 108, 114, 115, 146, 146, 157, 177, 191, 191, 209, 209, 242, 306, 306, 319, 516, 516, 522, 547, 619, 652], "ζ = 1": [-11, 53, 53, 86, 121, 121, 153, 153, 158, 175, 191, 192, 198, 198, 243, 307, 307, 334, 515, 515, 516, 547, 614, 650]}, "(ζ, ζ, 0)": {"ζ = 0": [-15, -14, -14, 0, 0, 0, 153, 153, 153, 199, 199, 226, 238, 239, 239, 292, 292, 295, 515, 515, 546, 546, 628, 659], "ζ = 1/4*": [35, 41, 44, 58, 67, 74, 146, 150, 156, 197, 197, 226, 231, 233, 236, 281, 292, 299, 514, 517, 545, 547, 628, 659], "ζ = 1/2*": [59, 83, 88, 95, 104, 118, 133, 144, 156, 187, 192, 216, 221, 223, 227, 271, 293, 314, 513, 519, 538, 548, 625, 657], "ζ = 3/4*": [60, 76, 83, 94, 115, 117, 146, 147, 153, 176, 188, 201, 207, 211, 232, 293, 303, 328, 514, 518, 524, 548, 619, 652], "ζ = 1": [-13, 53, 53, 86, 121, 121, 153, 153, 158, 175, 191, 191, 198, 198, 242, 307, 307, 334, 515, 515, 516, 547, 614, 650]}, "(ζ, ζ, ζ)": {"ζ = 0": [-15, -14, -14, 0, 0, 0, 153, 153, 153, 199, 199, 226, 238, 239, 239, 292, 292, 295, 515, 515, 546, 546, 628, 659], "ζ = 1/8*": [27, 28, 28, 37, 37, 43, 150, 153, 154, 198, 198, 227, 235, 237, 237, 290, 290, 296, 515, 515, 547, 547, 628, 659], "ζ = 1/4*": [57, 59, 59, 70, 70, 81, 141, 153, 153, 197, 197, 225, 231, 232, 232, 284, 284, 298, 515, 515, 548, 548, 627, 660], "ζ = 3/8*": [83, 83, 84, 94, 94, 111, 127, 151, 151, 197, 197, 216, 225, 226, 233, 278, 278, 300, 514, 515, 549, 549, 626, 661], "ζ = 1/2": [94, 94, 102, 102, 105, 110, 122, 149, 149, 197, 197, 210, 222, 223, 235, 275, 275, 301, 514, 514, 550, 550, 626, 661]}}, "density_of_states": {"bin_width_cm-1": 40, "percent_of_modes": [1, 8, 15, 13, 9, 16, 2, 10, 1, 0, 0, 0, 9, 8, 0, 4, 4], "percent_imaginary": 0.1}, "mean_frequency_cm-1": null, "zero_point_energy_meV_per_atom": null, "vibrational_entropy_J_per_K_mol_atoms": null, "isochoric_heat_capacity_J_per_K_mol_atoms": null}, "structure": {"cell": {"a": 8.143}, "sites": [["Hf", "4a", 0, 0, 0], ["V", "4b", 0.5, 0.5, 0.5], ["F", "24e", 0.2456, 0, 0]], "relaxed_in": "r²SCAN+U (U = 1 eV on V)", "starting_structure": "a measured one from the Crystallography Open Database"}, "ground_state": {"method": "r²SCAN+U", "program": "our DFT code", "energy_above_hull_meV_per_atom": 0, "magnetic_order": "antiferromagnetic"}, "notes_on_the_results": {"notes": ["The force constants are from frozen waves at 4 distinct wavevectors, on a superlattice that is at least 11 Å across. One more wave was calculated, where the interpolation was imaginary. 2 further waves were calculated apart, and the interpolation doesn't use them.", "It isn't settled whether any mode is imaginary. The lowest calculated mode is 15i cm⁻¹ at Γ. That mode's stiffness is within the calculation's noise of zero. It has 100% of its kinetic energy on F. F moves furthest.", "The optical frequencies at Γ are without the shift of the longitudinal modes, which takes none above the highest.", "The sums over the modes don't count as values, since they need every mode to be real, which is in doubt. With every imaginary mode, which is 0.1% of all, taken as a real one of the same size, the sums over the zone give a mean frequency of 270 cm⁻¹, a zero-point energy of 50.3 meV per atom, and at 298 K an entropy of 26.9 and a heat capacity of 21.0 J/(K·mol of atoms). The lowest gap in the spectrum runs from 158 to 174 cm⁻¹.", "The forces are those of its calculated antiferromagnetic order at 0 K.", "The dispersion's lines are in the reciprocal axes of the conventional cell, and run from Γ up to the wave that doubles the primitive cell. A point with * is interpolated, which is least sure for the lowest branches, and can make a real mode imaginary. At ζ = 0 the longitudinal modes have their shift for that direction. The moments make some equivalent directions unlike. Each line is only one of those, and its indices don't say which. Here the interpolation may well make the lowest modes too soft."]}, "run_times": {"this_property": ["Our DFT code, r²SCAN+U single point, 4 runs (16 atoms, spin-polarised): from 21 s (64 k-points) to 28 s (96 k-points) on 4 vCPUs (AMD EPYC), summing to 95 s.", "Our DFT code, r²SCAN+U single point, 41 runs (spin-polarised): from 12 s (16 atoms, 64 k-points) to 2.6 min (64 atoms, 25 k-points) on 16 vCPUs (AMD EPYC), summing to 28 min.", "Our DFT code, PBEsol+U single point, 2 runs (16 atoms, spin-polarised): 9 s (36 k-points) and 14 s (150 k-points) on 4 vCPUs (AMD EPYC).", "Our DFT code, PBEsol+U relaxation (16 atoms, 36 k-points, spin-polarised, 4 steps): 12 s on 4 vCPUs (AMD EPYC).", "Our DFT code, PBEsol+U single point with band energies, 2 runs (16 atoms, 150 k-points, spin-polarised): 9 s (bands at 56 k-points) and 10 s (bands at 65 k-points) on 16 vCPUs (AMD EPYC).", "Our DFT code, PBEsol+U DFPT permittivity and Born charges with their ground state (16 atoms, 36 k-points, spin-polarised): 78 s on 16 vCPUs (AMD EPYC).", "phonopy, phonon spectrum and thermal properties from given force constants (8 atoms): 3 s on 4 vCPUs (AMD EPYC).", "phonopy, phonon density of states from given force constants (8 atoms): 3 s on 4 vCPUs (AMD EPYC).", "phonopy, phonon dispersion from given force constants (8 atoms): 2 s on 4 vCPUs (AMD EPYC).", "Together these used 8.0 vCPU-hours."]}}